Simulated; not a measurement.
{"formula": "Sr2Sb3", "space_group": "P2_1/c", "property": "refractive index and optical absorption", "method": {"name": "r²SCAN+rVV10 by independent particles, moved to HSE06's gap, without excitons, local fields, phonons or spin–orbit coupling", "program": "dft", "known_error": "In our tests on 54 crystals with direct gaps over 1.2 eV, it missed the refractive index measured below the gap by 3% on average, while Abbe numbers were about a quarter too high, and absorption near the edge was often only half the measured."}, "notes": ["Local fields, which are strong in a molecule or a molecular ion, would lower the index most along its bonds, and can halve the birefringence. If p, d or f levels of Sb form a band edge, spin–orbit coupling mixes them, which can brighten a weak or forbidden transition, though not one that parity forbids.", "Coordinates of k are in the reciprocal axes of the conventional cell."], "caution": "The crystal's structure or ground state is in some doubt; see the notes after the results.", "structure": {"cell": {"a": 6.687, "b": 12.99, "c": 15.247, "beta": 90.2}, "sites": [["Sr", "4e", 0.0084, 0.2223, 0.2434], ["Sr", "4e", 0.2466, 0.1266, 0.9949], ["Sr", "4e", 0.2535, 0.6239, 0.0047], ["Sr", "4e", 0.4894, 0.529, 0.2465], ["Sb", "4e", 0.0289, 0.0296, 0.6635], ["Sb", "4e", 0.0902, 0.546, 0.6548], ["Sb", "4e", 0.2346, 0.116, 0.423], ["Sb", "4e", 0.2642, 0.6326, 0.4274], ["Sb", "4e", 0.4194, 0.7041, 0.659], ["Sb", "4e", 0.4671, 0.2219, 0.6586]], "relaxed_in": "r²SCAN+rVV10", "starting_structure": "a calculated one from the Materials Project"}, "values": {"refractive_index_at_long_wavelengths": 4.49, "electronic_permittivity": 20.2, "refractive_index_at_589_nm": 3.55, "refractive_index_at_589_nm_by_polarisation": {"along b": 3.07, "at 19° from c": 3.77, "at 19° from a": 3.78}, "birefringence_at_long_wavelengths": 0.197, "birefringence_at_589_nm": 0.703, "abbe_number": null, "onset_of_direct_absorption_at_1_per_μm_eV": 0.77, "onset_above_band_gap_eV": 0.31, "onset_of_direct_absorption_at_10_per_μm_eV": 0.88, "direct_absorption_at_589_nm_per_μm": 49, "efficiency_of_an_ideal_solar_cell_0.5_μm_thick_by_direct_absorption_percent": 10.7}, "ground_state": {"method": "r²SCAN+rVV10", "program": "dft", "energy_above_hull_meV_per_atom": 0, "magnetic_order": "none"}, "notes_on_the_results": {"notes": ["Every transition is moved up by 0.16 eV, which makes the least direct gap 0.65 eV, as in HSE06. The band gap in HSE06 is 0.46 eV, and without phonons nothing is absorbed between the two.", "The transition across r²SCAN+rVV10's least direct gap, at a point near k = (0.29, 0.01, −0.03), is weak: its Kane energy 2|p|²/m is 0.21 eV, as a mean over polarisations. The first transition at that point whose mean Kane energy is 1 eV or more lies 0.42 eV higher.", "The polarisations' onsets lie close together: their spread, from where one reaches 1 per μm to where all do, is 0.06 eV.", "Up to 8 eV, the mean ε₂, smoothed, has a peak of 20 at 1.2 eV.", "Light of 589 nm lies above the direct gap, so the index there is the real part of a complex one, which we haven't tested and which can change fast with the wavelength. The mean index doesn't rise from 656 nm to 486, where it is 3.66 and 3.15, so it has no Abbe number.", "Sunlight (AM1.5G) offers 66.8 mA/cm² above the band gap of 0.46 eV, of which a film 500 nm thick on a mirror, with no reflection at its front, absorbs 57.4 by direct transitions. With only the radiative loss of a perfect absorber with that gap, a film's efficiency would be 10.7%.", "The onsets share the error of HSE06's gap. In our tests on 27 semiconductors to which it gave under 1 eV, HSE06 missed the measured gap by 0.2 eV on average.", "The remaining notes are on the crystal's structure and ground state.", "An estimate puts this formula's other structure higher. It rests on a stored DFT result in the DFT code's r²SCAN, shifted by a fit to the scale of the DFT code's r²SCAN+rVV10. Only the shift depends on a structure that a learned potential relaxed.", "In r²SCAN+rVV10, a gap as narrow as this crystal's is often half the real one, or less."]}, "run_times": {"this_property": ["HSE06 single point with band energies (40 atoms, 4 k-points, bands at 12 k-points): 4.2 min on 32 vCPUs (AMD EPYC).", "r²SCAN+rVV10 single point with independent-particle optics, 2 runs (40 atoms, 36 k-points): 93 s (1 k-point for the optics, 132 empty bands) and 77 min (306 empty bands) on 16 vCPUs (AMD EPYC).", "Together these used 23 vCPU-hours."]}}